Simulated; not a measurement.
{"formula": "Rb3Np3ZrS8", "space_group": "R-3m", "property": "magnetic ground state among collinear orders", "method": {"name": "r²SCAN+rVV10", "program": "dft", "known_error": "On compounds of Ce, Yb and the actinides in our tests, it told rightly whether a magnet has a net moment or is an antiferromagnet in 29 of 41, and gave moments to 30 of 43 that have no magnetic order."}, "notes": ["The moments are spins alone, and a site's is that within a sphere whose radius is about 0.4 of its atom's shortest bond.", "A label such as S1 counts that element's sites, in the structure's order.", "The values with spin–orbit coupling rest on a further run, with no atom moved and the spins started along c. All the others leave it out. A small change in an actinide's spin doesn't show that the coupling matters little.", "A partly filled 5f shell has several states in r²SCAN, and a calculation can end in one that is up to 0.1 eV per atom above the lowest, with another gap and another ranking of the magnetic orders.", "The moments on neptunium are the spins alone, without the orbital moment, which opposes the spin and is usually as large or larger. The real moments on neptunium, and their order, may be quite different, or they may vanish.", "r²SCAN puts the filled 5f levels of neptunium too high and the empty ones too low, so the real gap may be much wider than r²SCAN's.", "With spin–orbit coupling a gap in r²SCAN+rVV10 is usually too narrow, so it needn't be nearer the real one than the gap without."], "caution": "Some of these results are doubtful; see the notes after them.", "values": {"magnetic_order": "ferromagnetic", "kind_of_order_is_decided_in_this_method": false, "net_moment_μB_per_formula_unit": 12.0, "magnetisation_T": 0.32, "site_moments_μB": {"Np": 3.61, "Zr": 0.09, "S1": -0.05}, "with_spin_orbit": {"sizes_of_spin_moments_μB": {"Np": 3.46}, "net_spin_moment_μB_per_formula_unit": 11.63}, "without_it_on_the_same_k_points": {"sizes_of_spin_moments_μB": {"Np": 3.61}, "net_spin_moment_μB_per_formula_unit": 12.0}, "list_of_orders": null}, "structure": {"cell": {"a": 8.099, "c": 23.141}, "sites": [["Rb", "9d", 0.5, 0, 0.5], ["Np", "9e", 0.5, 0, 0], ["Zr", "3a", 0, 0, 0], ["S", "6c", 0, 0, 0.2678], ["S", "18h", 0.1555, 0.8445, 0.062]], "relaxed_in": "r²SCAN+rVV10", "starting_structure": "a calculated one from the Alexandria database"}, "ground_state": {"method": "r²SCAN+rVV10", "program": "dft", "energy_above_hull_meV_per_atom": 12}, "notes_on_the_results": {"notes": ["The magnetic order is undecided, since the lowest states are too close to rank with confidence. One of them has opposed spins and no net moment, and the values are for another.", "This is the lowest state found from six collinear starts. With the full k-points, and relaxed only where that promised a gain, the best other state (spins opposed in none of the pairs at 4.05 Å and all at 8.06 Å) lies within 0.1 meV per Np of it. The gap depends on the order: in r²SCAN+rVV10 and on the same k-points, another state, with opposed spins and no net moment, has a gap that is 0.09 eV wider.", "The runs that ranked the magnetic orders may have filled the f orbitals differently, so the energies of the first, rougher runs aren't listed.", "A run with spin–orbit coupling can settle in several states, so it was started both afresh and from the saved density of a run without the coupling. The start from the density gives the values with the coupling, since it ended 148 meV per Np atom below the fresh start, which had no gap, or one under 0.05 eV. These starts can't rule out a still lower state. Each run that read the density was on the DFT code, and its time includes a repeat of the run that saved it."]}}